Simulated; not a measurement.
{"material": "TaV₂ on c-BN(110)", "family": "contacts to nitride semiconductors", "design": {"semiconductor": "c-BN", "face": "(110)", "contact": "TaV2"}, "name": "TaV₂ on c-BN(110)", "semiconductor": "c-BN", "semiconductor_face": "(110)", "contact": "TaV2", "contact_structure": "relaxed from COD 1527465", "contact_space_group": "Fd-3m", "spin": "none, so any magnetic order is left out", "terminating_element": null, "segregated_element": null, "method": "Periodic cells of alternating semiconductor and contact, each with two interfaces and its own orientation of the contact, which takes the strain. The learned potential PET-MAD chose each cell's endings and arrangement. Our DFT code then relaxed all but the semiconductor's middle in r²SCAN (PAW, 480 eV). A barrier joins r²SCAN's Fermi level to the bulk's HSE06 band edges through the electrostatic potential in that middle, with spin–orbit coupling in the valence edge. It and the interface energy are means of the cell's two interfaces. The interface energy is against the bulk semiconductor and the strained contact, whose strain energy is the learned potential's, at the chemical potentials given, which are in the middle of any range that is left free, and against the pure element for any added atoms. That with no reservoir has each cell at the potentials that favour it least, of those that the two crystals allow. A relaxation has settled once its forces are under 0.12 eV/Å and the next step promises under 0.03 eV, or once they are under 0.35 eV/Å and two steps have gained under 0.03 eV.", "check_against_measurements": {"summary": "This method failed its comparison with measurements on such contacts. Against published electron barriers of 13 contacts on GaN and AlN, it was 1.16 eV off (root mean square), though studies of n-type and p-type layers differ by more than that among themselves. Within one study, the difference between two contacts was 1.00 eV off, which is worse than the 0.42 eV of predicting none. AlGaN₂, BN, most compounds and interface energies are unchecked. That comparison came before the search was made to favour stoichiometric faces, and a rerun of most of its cases was still worse than predicting none. The calculated gaps of GaN and AlN are 3.15 and 5.61 eV, against a measured 3.43 (Liu et al., MRS Proceedings) and 6.02 (Physical Review B 82, 075208, 2010). So these values are this method's, and aren't known to be a real contact's.", "properties": {}}, "notes": ["with one cell, the barrier is that of the arrangement found, and another search could give a different one", "every interface is clean and at 0 K; the search lets the outer 3 to 4 Å of each crystal mix, which for a reactive metal can take up most or all of the contact, as that may be only 11 Å thick", "the search is short and can miss the lowest arrangement, and the barriers have no image lowering or band bending", "the k-mesh is shifted to leave out the zone's centre, so states at a band's very edge aren't sampled; a negative barrier means that the Fermi level lies in the band, and its size is rough", "VASP supplied the band edges' small steps from the k-mesh to the true extrema, and the spin–orbit shift", "in choosing the cells, any more or less N than a stoichiometric face has was priced at whichever end of the semiconductor's range of chemical potentials favours it least"], "electron_barrier_eV": 3.28, "hole_barrier_eV": 2.5, "hse06_band_gap_eV": 5.78, "interface_energy_J_per_m2": 2.82, "interface_energy_with_no_reservoir_J_per_m2": 3.12, "values_are": "means over the cells", "cells_without_a_result": 0, "barrier_standard_error_eV": 0.27, "barrier_standard_error_is": "from the 0.27 eV by which such a contact's cells usually scatter", "chemical_potentials_against_the_elements_eV": {"B": -1.32, "N": -1.32, "Ta": -0.18, "V": -0.09}, "cells": [{"contact_face": "(110)", "contact_strains_percent": [1.8, 1.8], "area_angstrom2": 36.9, "formula": "B59N60Ta10V19", "electron_barrier_eV": 3.28, "hole_barrier_eV": 2.5, "interface_energy_J_per_m2": 2.82, "rough_electron_barriers_at_the_semiconductors_upper_and_lower_faces_from_the_field_in_its_middle_eV": [3.37, 3.19], "k_mesh": [6, 4, 1], "largest_force_eV_per_angstrom": 0.258, "relaxation_settled": true, "thickest_mixed_layer_angstrom": 0.0, "contact_atoms": 29, "contact_atoms_over_3.6_angstrom_from_the_semiconductors": 17, "structure_from_the_learned_potential": {"lattice_angstrom": [[5.11, 0.0, 0.0], [0.0, 7.227, 0.0], [1.266, -0.43, 31.323]], "species": ["Ta", "V", "V", "Ta", "V", "V", "Ta", "Ta", "V", "V", "N", "N", "N", "B", "B", "N", "B", "B", "N", "N", "B", "B", "N", "N", "B", "B", "N", "N", "B", "N", "B", "B", "N", "B", "B", "N", "N", "B", "N", "B", "B", "N", "N", "B", "B", "B", "B", "N", "N", "N", "N", "N", "N", "N", "B", "B", "B", "B", "N", "N", "N", "N", "B", "B", "B", "B", "N", "N", "N", "N", "B", "B", "B", "B", "N", "N", "N", "N", "B", "B", "B", "B", "N", "N", "N", "N", "B", "B", "B", "B", "N", "N", "N", "N", "B", "B", "B", "B", "B", "B", "N", "N", "N", "N", "B", "B", "B", "N", "N", "B", "B", "B", "N", "N", "N", "B", "B", "N", "N", "B", "B", "N", "B", "N", "N", "B", "B", "N", "N", "V", "Ta", "V", "V", "Ta", "V", "V", "V", "Ta", "V", "Ta", "V", "V", "V", "Ta", "V", "Ta", "V", "V"], "cartesian_positions_angstrom": [[2.564, 0.44, -13.788], [1.273, 3.218, -13.742], [3.859, 3.214, -13.74], [0.009, 5.953, -13.734], [0.007, 1.385, -12.445], [2.562, 4.998, -12.39], [2.561, 2.222, -11.539], [0.007, 4.117, -11.441], [1.289, 6.896, -11.2], [3.824, 6.897, -11.2], [-0.001, 2.712, -9.574], [-0.002, 6.299, -9.564], [2.554, 6.321, -9.535], [3.856, 1.839, -9.519], [1.255, 1.84, -9.525], [2.556, 2.646, -9.51], [1.292, 5.46, -9.508], [3.816, 5.463, -9.502], [1.281, 4.49, -8.318], [3.835, 4.49, -8.316], [5.113, 3.596, -8.305], [2.558, 3.602, -8.298], [3.849, 0.882, -8.287], [1.267, 0.881, -8.296], [2.558, 0.017, -8.275], [5.115, -0.002, -8.261], [5.113, 2.708, -7.02], [2.552, 6.323, -7.016], [1.283, 5.411, -7.004], [2.557, 2.707, -7.011], [3.839, 1.807, -6.996], [3.831, 5.42, -7.005], [5.115, 6.306, -7.017], [1.278, 1.804, -7.004], [0.004, 3.614, -5.738], [1.282, 4.512, -5.746], [3.84, 0.9, -5.742], [2.56, 0.004, -5.732], [3.836, 4.513, -5.752], [5.116, -0.004, -5.735], [2.561, 3.615, -5.731], [1.281, 0.903, -5.747], [5.116, 2.708, -4.47], [3.836, 5.419, -4.466], [1.287, 1.805, -4.463], [3.836, 1.807, -4.462], [1.282, 5.424, -4.463], [2.56, 6.324, -4.471], [5.111, 6.323, -4.467], [2.56, 2.711, -4.469], [3.832, 4.517, -3.194], [3.832, 0.903, -3.194], [1.278, 4.517, -3.194], [1.278, 0.903, -3.194], [0.0, 0.0, -3.194], [0.0, 3.613, -3.194], [2.555, 0.0, -3.194], [2.555, 3.613, -3.194], [0.0, 6.323, -1.916], [0.0, 2.71, -1.916], [2.555, 6.323, -1.916], [2.555, 2.71, -1.916], [1.278, 1.807, -1.916], [1.278, 5.42, -1.916], [3.832, 1.807, -1.916], [3.832, 5.42, -1.916], [1.278, 0.903, -0.639], [1.278, 4.517, -0.639], [3.832, 0.903, -0.639], [3.832, 4.517, -0.639], [2.555, 3.613, -0.639], [2.555, 7.227, -0.639], [5.11, 3.613, -0.639], [5.11, 7.227, -0.639], [2.555, 2.71, 0.639], [2.555, 6.323, 0.639], [0.0, 2.71, 0.639], [0.0, 6.323, 0.639], [3.832, 5.42, 0.639], [3.832, 1.807, 0.639], [1.278, 5.42, 0.639], [1.278, 1.807, 0.639], [3.832, 4.517, 1.916], [3.832, 0.903, 1.916], [1.278, 4.517, 1.916], [1.278, 0.903, 1.916], [0.0, 0.0, 1.916], [0.0, 3.613, 1.916], [2.555, 0.0, 1.916], [2.555, 3.613, 1.916], [0.0, 6.323, 3.194], [0.0, 2.71, 3.194], [2.555, 6.323, 3.194], [2.555, 2.71, 3.194], [1.278, 1.807, 3.194], [1.278, 5.42, 3.194], [3.832, 1.807, 3.194], [3.832, 5.42, 3.194], [2.556, -0.006, 4.453], [0.018, -0.01, 4.454], [1.284, 0.916, 4.46], [3.843, 0.9, 4.466], [1.269, 4.508, 4.471], [3.834, 4.506, 4.486], [2.551, 3.614, 4.481], [5.11, 3.607, 4.476], [3.835, 1.837, 5.712], [2.567, 6.287, 5.724], [5.107, 6.29, 5.729], [1.283, 5.392, 5.742], [3.838, 5.398, 5.754], [1.282, 1.83, 5.748], [5.109, 2.733, 5.782], [2.561, 2.734, 5.786], [1.277, 0.85, 6.893], [2.541, 0.019, 6.924], [0.014, 0.018, 6.934], [3.832, 0.902, 6.956], [1.281, 4.483, 7.101], [5.119, 3.594, 7.128], [2.554, 3.597, 7.129], [3.836, 4.51, 7.14], [3.834, 1.878, 8.103], [2.524, 6.401, 8.211], [0.029, 6.401, 8.216], [3.833, 5.61, 8.271], [1.277, 5.516, 8.292], [2.583, 2.631, 8.428], [5.084, 2.63, 8.429], [1.283, 1.102, 8.866], [1.282, 3.561, 10.148], [2.551, 6.306, 10.184], [0.01, 6.309, 10.184], [3.838, 1.975, 10.321], [3.836, 4.584, 11.341], [1.28, 0.954, 11.391], [2.554, 2.792, 12.639], [3.837, 0.053, 12.665], [5.115, 2.79, 12.637], [1.281, 5.475, 12.655], [3.832, 4.586, 13.897], [1.278, 0.968, 13.878], [5.11, 6.387, 15.112], [1.28, 3.68, 15.114], [2.556, 6.384, 15.112], [3.834, 1.881, 15.111], [1.275, 0.954, 16.333], [3.831, 4.596, 16.354]]}, "structure_relaxed_in_r2scan": {"lattice_angstrom": [[5.11, 0.0, 0.0], [0.0, 7.227, 0.0], [1.283, -0.594, 31.24]], "species": ["Ta", "V", "V", "Ta", "V", "V", "Ta", "Ta", "V", "V", "N", "N", "N", "B", "B", "N", "B", "B", "N", "N", "B", "B", "N", "N", "B", "B", "N", "N", "B", "N", "B", "B", "N", "B", "B", "N", "N", "B", "N", "B", "B", "N", "N", "B", "B", "B", "B", "N", "N", "N", "N", "N", "N", "N", "B", "B", "B", "B", "N", "N", "N", "N", "B", "B", "B", "B", "N", "N", "N", "N", "B", "B", "B", "B", "N", "N", "N", "N", "B", "B", "B", "B", "N", "N", "N", "N", "B", "B", "B", "B", "N", "N", "N", "N", "B", "B", "B", "B", "B", "B", "N", "N", "N", "N", "B", "B", "B", "N", "N", "B", "B", "B", "N", "N", "N", "B", "B", "N", "N", "B", "B", "N", "B", "N", "N", "B", "B", "N", "N", "V", "Ta", "V", "V", "Ta", "V", "V", "V", "Ta", "V", "Ta", "V", "V", "V", "Ta", "V", "Ta", "V", "V"], "cartesian_positions_angstrom": [[2.552, 0.613, -13.683], [1.261, 3.414, -13.66], [3.843, 3.414, -13.659], [-0.003, 6.102, -13.634], [-0.003, 1.527, -12.433], [2.552, 5.173, -12.308], [2.552, 2.389, -11.499], [-0.003, 4.278, -11.337], [1.295, 7.057, -11.192], [3.808, 7.057, -11.192], [-0.0, 2.749, -9.56], [-0.004, 6.268, -9.637], [2.551, 6.325, -9.547], [3.86, 1.853, -9.556], [1.249, 1.852, -9.555], [2.554, 2.664, -9.48], [1.318, 5.435, -9.548], [3.784, 5.435, -9.548], [1.28, 4.513, -8.311], [3.824, 4.509, -8.314], [5.108, 3.614, -8.312], [2.55, 3.61, -8.306], [3.846, 0.883, -8.314], [1.26, 0.879, -8.313], [2.554, 0.01, -8.302], [5.106, -0.006, -8.296], [5.107, 2.716, -7.015], [2.551, 6.328, -7.011], [1.282, 5.422, -7.019], [2.554, 2.7, -7.015], [3.84, 1.804, -7.022], [3.823, 5.422, -7.022], [5.108, 6.313, -7.033], [1.266, 1.805, -7.024], [0.003, 3.616, -5.745], [1.282, 4.518, -5.743], [3.835, 0.904, -5.742], [2.558, 0.002, -5.743], [3.829, 4.513, -5.748], [5.111, -0.002, -5.746], [2.554, 3.605, -5.744], [1.279, 0.903, -5.746], [5.113, 2.709, -4.469], [3.834, 5.418, -4.471], [1.279, 1.804, -4.468], [3.836, 1.806, -4.467], [1.279, 5.422, -4.467], [2.559, 6.321, -4.47], [5.11, 6.321, -4.469], [2.557, 2.706, -4.465], [3.832, 4.517, -3.194], [3.832, 0.903, -3.194], [1.278, 4.517, -3.194], [1.278, 0.903, -3.194], [0.0, 0.0, -3.194], [0.0, 3.613, -3.194], [2.555, 0.0, -3.194], [2.555, 3.613, -3.194], [0.0, 6.323, -1.916], [0.0, 2.71, -1.916], [2.555, 6.323, -1.916], [2.555, 2.71, -1.916], [1.278, 1.807, -1.916], [1.278, 5.42, -1.916], [3.832, 1.807, -1.916], [3.832, 5.42, -1.916], [1.278, 0.903, -0.639], [1.278, 4.517, -0.639], [3.832, 0.903, -0.639], [3.832, 4.517, -0.639], [2.555, 3.613, -0.639], [2.555, 7.227, -0.639], [5.11, 3.613, -0.639], [5.11, 7.227, -0.639], [2.555, 2.71, 0.639], [2.555, 6.323, 0.639], [0.0, 2.71, 0.639], [0.0, 6.323, 0.639], [3.832, 5.42, 0.639], [3.832, 1.807, 0.639], [1.278, 5.42, 0.639], [1.278, 1.807, 0.639], [3.832, 4.517, 1.916], [3.832, 0.903, 1.916], [1.278, 4.517, 1.916], [1.278, 0.903, 1.916], [0.0, 0.0, 1.916], [0.0, 3.613, 1.916], [2.555, 0.0, 1.916], [2.555, 3.613, 1.916], [0.0, 6.323, 3.194], [0.0, 2.71, 3.194], [2.555, 6.323, 3.194], [2.555, 2.71, 3.194], [1.278, 1.807, 3.194], [1.278, 5.42, 3.194], [3.832, 1.807, 3.194], [3.832, 5.42, 3.194], [2.554, -0.001, 4.456], [0.003, 0.0, 4.454], [1.278, 0.911, 4.456], [3.833, 0.908, 4.464], [1.28, 4.513, 4.48], [3.836, 4.506, 4.485], [2.556, 3.615, 4.486], [5.115, 3.614, 4.486], [3.837, 1.838, 5.724], [2.565, 6.299, 5.723], [5.101, 6.301, 5.721], [1.278, 5.404, 5.757], [3.834, 5.404, 5.759], [1.284, 1.833, 5.752], [5.112, 2.729, 5.777], [2.565, 2.731, 5.777], [1.282, 0.858, 6.889], [2.55, 0.03, 6.937], [0.012, 0.03, 6.936], [3.836, 0.923, 6.966], [1.282, 4.498, 7.097], [5.121, 3.608, 7.137], [2.548, 3.605, 7.138], [3.832, 4.517, 7.141], [3.834, 1.872, 8.136], [2.528, 6.405, 8.214], [0.028, 6.407, 8.214], [3.834, 5.61, 8.268], [1.278, 5.514, 8.304], [2.576, 2.673, 8.444], [5.093, 2.673, 8.442], [1.28, 1.155, 8.841], [1.28, 3.633, 10.157], [2.555, 6.399, 10.184], [0.004, 6.399, 10.185], [3.835, 2.008, 10.326], [3.835, 4.645, 11.348], [1.28, 1.009, 11.392], [2.552, 2.844, 12.657], [3.835, 0.111, 12.634], [5.117, 2.844, 12.657], [1.28, 5.513, 12.619], [3.835, 4.649, 13.858], [1.28, 1.012, 13.883], [5.11, 6.428, 15.097], [1.28, 3.727, 15.1], [2.56, 6.428, 15.097], [3.835, 1.922, 15.1], [1.28, 0.993, 16.326], [3.835, 4.619, 16.347]]}}], "notes_on_the_results": {"notes": ["the search could add or remove atoms at the chemical potentials given, as if from a reservoir, and the interface energy includes what that gained; had the two crystals been their only source, with pure elements left over, the same cells would give 3.12 J/m², or less if those elements reacted in turn"]}, "run_times": ["structure search with the learned potential PET-MAD (148 atoms): 878 s on 16 vCPUs (AMD EPYC).", "r²SCAN relaxation in our DFT code (148 atoms): 189 s on 16 vCPUs (AMD EPYC).", "r²SCAN single point in our DFT code (148 atoms): 357 s on 16 vCPUs (AMD EPYC)."]}